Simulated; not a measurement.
{"formula": "Nb2Pd3Se8", "space_group": "Pbam", "property": "electric field gradients and quadrupole couplings", "method": {"name": "r²SCAN", "program": "dft", "known_error": "In our tests on 74 crystals, 83 quadrupole couplings of various elements lay typically 10% from the measured ones, and within 25% four times in five, though small ones can be far off."}, "notes": ["The gradients are for atoms at rest. Vzz is the tensor's principal value of largest size. A coupling is the size of eQVzz/h, for the isotope's tabulated quadrupole moment Q (Stone, IAEA, INDC(NDS)-0833, 2021). A site's number counts its element's sites in the structure's order."], "caution": "Some of these results are doubtful; see the notes after them.", "values": {"sites": {"Pd1": {"Vzz_1e21_V_per_m2": null}, "Pd2": {"Vzz_1e21_V_per_m2": null}, "Nb": {"Vzz_1e21_V_per_m2": -6.89, "asymmetry": 0.53, "Vzz_axis": "at 44° to its shortest bond (to Se)", "isotope": "93Nb", "quadrupole_coupling_size_MHz": 53.3, "highest_NQR_line_MHz": 8.68}, "Se1": {"Vzz_1e21_V_per_m2": 9.6, "asymmetry": 0.76}, "Se2": {"Vzz_1e21_V_per_m2": 12.4, "asymmetry": 0.26}, "Se3": {"Vzz_1e21_V_per_m2": -13.5, "asymmetry": 0.43}, "Se4": {"Vzz_1e21_V_per_m2": -14.6, "asymmetry": 0.28}}}, "structure": {"cell": {"a": 11.029, "b": 15.384, "c": 3.592}, "sites": [["Pd", "2a", 0, 0, 0], ["Pd", "4g", 0.1398, 0.2776, 0], ["Nb", "4h", 0.2, 0.8776, 0.5], ["Se", "4g", 0.0316, 0.8427, 0], ["Se", "4g", 0.2227, 0.0011, 0], ["Se", "4h", 0.0672, 0.3756, 0.5], ["Se", "4h", 0.2341, 0.7131, 0.5]], "relaxed_in": "r²SCAN", "starting_structure": "a calculated one from the Materials Project"}, "ground_state": {"method": "r²SCAN", "program": "dft", "energy_above_hull_meV_per_atom": 0, "magnetic_order": "none"}, "notes_on_the_results": {"notes": ["In 10²¹ V/m², Vzz comes out as −3.29 (asymmetry 0.99) at Pd1 and +5.35 (asymmetry 0.14) at Pd2. That isn't given as a value, since it's what is left of large parts that cancel, on which our codes have disagreed.", "By Löwdin's projections, Nb's d orbitals hold 4.00 electrons, and dxy + dx²−y² − (dxz + dyz)/2 − dz² is −0.04, with z along the axis of Vzz. These counts move charge from anions to cations, so they compare only between sites with like neighbours, and to about 0.03 electron. A positive imbalance makes Vzz more positive, but uneven p orbitals, which aren't counted, often outweigh it.", "Where the asymmetry is near 1, Vzz's sign and axis say little.", "The remaining notes are on the crystal's structure and ground state.", "At its size, the gap in r²SCAN is typically 20 to 40% too narrow, by our tests, and can be under half the real one."]}, "run_times": {"this_property": ["r²SCAN single point with electric field gradients (26 atoms, 72 k-points): 19 s on 16 vCPUs (AMD EPYC).", "r²SCAN single point (26 atoms, 72 k-points): 36 s on 16 vCPUs (AMD EPYC).", "Together these used 15 vCPU-minutes."]}}